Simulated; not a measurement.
{"formula": "Y9C4OI8", "space_group": "Pmmn", "property": "band gap", "method": {"name": "HSE06, without phonons or spin–orbit coupling", "program": "dft", "known_error": "In our tests HSE06 closed several narrow gaps, of up to 0.3 eV, and an optical one of 0.75 eV. A zero can also be false where the real crystal has a lower symmetry."}, "notes": ["The calculation keeps the crystal's symmetry, so it could miss a gap that needs orbitals or charges to order, or atoms to pair."], "structure": {"origin_choice": 2, "cell": {"a": 3.842, "b": 28.995, "c": 10.821}, "sites": [["Y", "2a", 0.25, 0.25, 0.0429], ["Y", "4e", 0.25, 0.0291, 0.8938], ["Y", "4e", 0.25, 0.0794, 0.1792], ["Y", "4e", 0.25, 0.6364, 0.0348], ["Y", "4e", 0.25, 0.6851, 0.7575], ["C", "4e", 0.25, 0.1625, 0.1103], ["C", "4e", 0.25, 0.5554, 0.9636], ["O", "2b", 0.25, 0.75, 0.8562], ["I", "2a", 0.25, 0.25, 0.4204], ["I", "2b", 0.25, 0.75, 0.1782], ["I", "4e", 0.25, 0.1268, 0.7462], ["I", "4e", 0.25, 0.5109, 0.3265], ["I", "4e", 0.25, 0.6039, 0.5901]], "relaxed_in": "r²SCAN+rVV10", "starting_structure": "a measured one from the Crystallography Open Database"}, "values": {"band_gap_eV": 0.0, "band_gap_with_spin_orbit_eV": null}, "ground_state": {"method": "r²SCAN+rVV10", "program": "dft", "energy_above_hull_meV_per_atom": 0, "band_gap_eV": 0.0, "band_gap_with_spin_orbit_eV": 0.0, "magnetic_order": "none"}, "notes_on_the_results": {"notes": ["HSE06 with spin–orbit coupling wasn't run, since it would probably need more memory than a run is given here.", "The remaining notes are on the crystal's structure and ground state.", "The ground state's Fermi level lies about 0.3 eV above a gap of about 1.1 eV, with 2 electrons between them for every 44 atoms."]}, "run_times": {"this_property": ["HSE06 single point with band energies (44 atoms, 10 k-points, bands at 3 k-points): 1.9 min on 32 vCPUs (Intel Xeon)."]}}